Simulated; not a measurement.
{"formula": "MgB4", "space_group": "Pnma", "property": "vacancy", "of": {"defect": "B vacancy", "site": ["B", "8d", 0.1328, 0.0581, 0.4372], "charge": 0}, "method": {"name": "r²SCAN supercell, relaxed in a fixed cell", "program": "dft", "known_error": "In 25 pure metals the vacancy's energy was 0.3 eV from the measured one on average and up to 1.1 eV off, and five vacancies other than O's in compounds with a gap were 0.2 to 1.1 eV too low; no alloy or metallic compound was checked, and of magnetic compounds only two oxides, whose O vacancies were 0.3 and 0.9 eV too high."}, "notes": ["It is in a supercell of 120 atoms that repeats every 10.2 Å.", "In the compound the chemical potential of B is at most its element's, and wherever it is lower, the vacancy costs less by as much.", "This functional tends to spread holes that may really be localised, with a distortion and a deep level, and no starting structure was made to localise one.", "Only the neutral defect was calculated, though in a crystal with a gap a charged one may cost less.", "An element's sites are numbered in the order in which the structure lists them."], "caution": "The crystal's structure or ground state is in some doubt; see the notes after the results.", "values": {"formation_energy_with_its_atom_put_in_its_element_eV": 3.05, "the_same_with_no_atom_moved_eV": 3.25, "element_as": "α-rhombohedral B (space group R-3m)", "change_of_net_moment_muB": null}, "structure": {"cell": {"a": 5.483, "b": 4.38, "c": 7.398}, "sites": [["Mg", "4c", 0.043, 0.25, 0.1386], ["B", "4c", 0.0521, 0.25, 0.6478], ["B", "4c", 0.2214, 0.25, 0.8477], ["B", "8d", 0.1328, 0.0581, 0.4372]], "relaxed_in": "r²SCAN", "starting_structure": "a measured one from the Crystallography Open Database"}, "ground_state": {"method": "r²SCAN", "program": "dft", "energy_above_hull_meV_per_atom": 0, "magnetic_order": "none"}, "notes_on_the_results": {"notes": ["Of the sites that DFT relaxed, the cheapest is B3.", "Relaxing moves the nearest atoms: 5 B by between 0.01 Å inwards and 0.10 Å outwards. The only distance that shortens by 0.4 Å or more, to under 3.6 Å, is B–Mg, from 2.98 to 2.55 Å.", "It has no moment in this cell, where both spins share an odd number of electrons equally, though a lone vacancy would have at least one unpaired. The crystal's gap in r²SCAN is 0.45 eV, and the vacancy leaves 2.0 empty states in it, about 0.2 eV above the valence band, and 1.0 holes in the valence band or near it. Electrons or holes crowd the band of so small a cell, and an estimate of that, 0.31 eV, has been taken off the energy. Even so, the vacancy's energy can lie 0.5 eV from a lone one's.", "A learned potential (PET-OMat) gave DFT its first guesses, and found no other low minimum by pushing the atoms around this vacancy. From the undistorted crystal, DFT reached the same energy. Also relaxed: B1, 0.11 eV higher (its largest move is B's 0.24 Å); B2, 1.14 eV higher (its largest move is B's 0.16 Å).", "The remaining notes are on the crystal's structure and ground state.", "In r²SCAN, a gap as narrow as this crystal's is often half the real one, or less."]}, "run_times": {"this_property": ["The learned potential PET-OMat, relaxations of a supercell with a vacancy (119 atoms, 3 defect positions): 2.1 min on 16 vCPUs (AMD EPYC).", "r²SCAN relaxation in a fixed cell, 9 runs (15 k-points): from 3.2 min (120 atoms, 4 steps) to 29 min (119 atoms, spin-polarised, 12 steps) on 16 vCPUs (AMD EPYC), summing to 1.7 h.", "r²SCAN single point, 14 runs: from 8 s (20 atoms, 288 k-points) to 20 min (119 atoms, 15 k-points, spin-polarised) on 16 vCPUs, summing to 80 min.", "r²SCAN single point (20 atoms, 90 k-points): 5 s on 4 vCPUs (AMD EPYC).", "Together these used 50 vCPU-hours.", "Its runs, timed or not, include those on the perfect crystal, but not any shared ones behind its element's energy."]}}